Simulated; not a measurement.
{"formula": "Sn3Ir2S3", "space_group": "R-3", "property": "effective masses", "method": {"name": "r²SCAN without spin–orbit coupling or phonons, as the bare bands' conductivity masses, averaged over each edge's carriers at 300 K", "program": "The DFT code and BoltzTraP2 26.3.1", "known_error": "In our tests against HSE06 with spin–orbit coupling, r²SCAN's mean masses were 8% off for the electrons of 12 semiconductors and 13% off for the holes of nine, which were mostly too light."}, "notes": ["A carrier's mass is the harmonic mean over directions.", "The distance to the next band is the least at one k-point, among the states within 0.1 eV of the edge.", "Spin–orbit coupling on its heavy atoms can change the masses markedly.", "Coordinates of k are in the reciprocal axes of the conventional cell."], "caution": "Some of these results are doubtful; see the notes after them.", "structure": {"cell": {"a": 12.376, "c": 15.187}, "sites": [["Sn", "18f", 0.0163, 0.1768, 0.3395], ["Sn", "18f", 0.0587, 0.6008, 0.6031], ["Ir", "6c", 0, 0, 0.2416], ["Ir", "18f", 0, 0.4983, 0.2414], ["S", "18f", 0.0178, 0.1819, 0.8348], ["S", "18f", 0.0517, 0.6002, 0.1002]], "relaxed_in": "r²SCAN", "starting_structure": "a calculated one from the Alexandria database"}, "values": {"electron_mass_mₑ": 1.0, "electron_masses_by_direction_mₑ": {"in the ab plane": 1.7, "along c": 0.58}, "electron_density_of_states_mass_mₑ": 3.2, "effective_density_of_conduction_states_at_300_K_per_cm3": 1.5e+20, "conduction_bottom_at": "Γ", "distance_to_the_next_conduction_band_eV": 0.0, "hole_mass_mₑ": 0.19, "hole_density_of_states_mass_mₑ": 0.18, "effective_density_of_valence_states_at_300_K_per_cm3": 1.9e+18, "valence_top_at": "Γ", "distance_to_the_next_valence_band_eV": 0.62}, "ground_state": {"method": "r²SCAN", "program": "dft", "energy_above_hull_meV_per_atom": 0, "magnetic_order": "none"}, "notes_on_the_results": {"notes": ["Two bands meet at the conduction bottom, to within 5 meV.", "HSE06 puts the conduction bottom at zone-boundary point k = (0, 0, 1.5), so the electrons' masses may differ from these.", "The remaining notes are on the crystal's structure and ground state.", "At its size, the gap in r²SCAN is typically 20 to 40% too narrow, by our tests, and can be under half the real one."]}, "run_times": {"this_property": ["r²SCAN single point with band energies, 6 runs (32 atoms, 32 k-points): from 14 s (bands at 15 k-points) to 1.9 min (bands at 320 k-points) on 16 vCPUs (AMD EPYC), summing to 6.5 min.", "BoltzTraP2, band interpolation and Boltzmann transport (32 atoms, 6 bands, 640 irreducible k-points): 9 s on 4 vCPUs (Intel Xeon).", "Together these used 1.7 vCPU-hours."]}}